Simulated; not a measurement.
{"formula": "HfOsAs", "space_group": "P-62m", "property": "Bader charges", "method": {"name": "r²SCAN, with Bader's analysis of the density", "program": "our DFT code", "known_error": "In our tests on over 100 crystals, our DFT code's and VASP's mean charges of an element differed by 0.01 e in the median, and by about 0.3 e at most, in perchlorates, where our DFT code's match a calculation with all the electrons."}, "notes": ["Sites are numbered by element in the order of the structure's list, and are given only where an element's atoms differ by 0.05 e or more.", "A Bader charge is not an oxidation state: in a salt it's usually smaller, and in an alloy it also counts how the atoms share the space.", "Our own script averages the atoms' charges, and gives any maximum of the density on a bond between two like atoms of a non-metal or metalloid to those atoms.", "Electrons between the atoms, as in an electride, count as an atom's unless the density has a maximum there.", "The values leave out spin–orbit coupling."], "values": {"mean_charges_e": {"Hf": 1.68, "Os": -0.82, "As": -0.85}, "charges_of_unlike_sites_e": {"As1": -0.42, "As2": -1.07}, "mean_basin_volumes_Å3": {"Hf": 13.1, "Os": 18.9, "As": 16.7}}, "structure": {"cell": {"a": 6.534, "c": 3.956}, "sites": [["Hf", "3f", 0.4207, 0, 0], ["Os", "3g", 0.7534, 0, 0.5], ["As", "1a", 0, 0, 0], ["As", "2d", "1/3", "2/3", 0.5]], "relaxed_in": "r²SCAN", "starting_structure": "a calculated one from the Materials Project"}, "ground_state": {"method": "r²SCAN", "program": "our DFT code", "energy_above_hull_meV_per_atom": 147, "magnetic_order": "none"}, "run_times": {"this_property": ["Our DFT code, r²SCAN single point with Bader charges (9 atoms, 832 k-points): 36 s on 4 vCPUs (AMD EPYC)."]}}